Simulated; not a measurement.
{"formula": "La2Pd12As7", "space_group": "P-3", "property": "electric field gradients and quadrupole couplings", "method": {"name": "r²SCAN", "program": "dft", "known_error": "In our tests on 74 crystals, 83 quadrupole couplings of various elements lay typically 10% from the measured ones, and within 25% four times in five, though small ones can be far off."}, "notes": ["The gradients are for atoms at rest. Vzz is the tensor's principal value of largest size. A coupling is the size of eQVzz/h, for the isotope's tabulated quadrupole moment Q (Stone, IAEA, INDC(NDS)-0833, 2021). A site's number counts its element's sites in the structure's order."], "caution": "Some of these results are doubtful; see the notes after them.", "structure": {"cell": {"a": 10.025, "c": 4.197}, "sites": [["La", "2d", "1/3", "2/3", 0.2536], ["Pd", "6g", 0.0572, 0.435, 0.7514], ["Pd", "6g", 0.1113, 0.2502, 0.278], ["As", "1a", 0, 0, 0], ["As", "6g", 0.1121, 0.7054, 0.7561]], "relaxed_in": "r²SCAN", "starting_structure": "a calculated one from the Alexandria database"}, "values": {"sites": {"La": {"Vzz_1e21_V_per_m2": -0.24, "asymmetry": 0.0, "isotope": "139La", "quadrupole_coupling_size_MHz": 1.19, "highest_NQR_line_MHz": 0.256}, "Pd1": {"Vzz_1e21_V_per_m2": null}, "Pd2": {"Vzz_1e21_V_per_m2": null}, "As1": {"Vzz_1e21_V_per_m2": 5.17, "asymmetry": 0.0, "Vzz_axis": "along c", "isotope": "75As", "quadrupole_coupling_size_MHz": 38.9, "highest_NQR_line_MHz": 19.4}, "As2": {"Vzz_1e21_V_per_m2": 4.61, "asymmetry": 0.98, "isotope": "75As", "quadrupole_coupling_size_MHz": 34.7, "highest_NQR_line_MHz": 19.9}}}, "ground_state": {"method": "r²SCAN", "program": "dft", "energy_above_hull_meV_per_atom": 0, "magnetic_order": "none"}, "notes_on_the_results": {"notes": ["In 10²¹ V/m², Vzz comes out as +2.53 (asymmetry 0.15) at Pd1 and +3.06 (asymmetry 0.16) at Pd2. That isn't given as a value, since it's what is left of large parts that cancel, on which our codes have disagreed.", "By Löwdin's projections, As1's p orbital along the axis of Vzz holds 1.12 electrons, and the two across it 1.15 each on average; As2's p orbital along the axis of Vzz holds 1.18 electrons, and the two across it 1.24 each on average. These counts move charge from anions to cations, so they compare only between sites with like neighbours, and to about 0.03 electron. In our tests an imbalance of under 0.2 electron followed the gradient poorly.", "At La, a coarser mesh of k-points may change the gradient by up to a quarter, or by 0.04 × 10²¹ V/m² where it is small.", "Where the asymmetry is near 1, Vzz's sign and axis say little."]}, "run_times": {"this_property": ["r²SCAN single point with electric field gradients, 2 runs (21 atoms): 41 s (300 k-points) and 76 s (648 k-points) on 16 vCPUs (Intel Xeon).", "r²SCAN single point (21 atoms, 300 k-points): 54 s on 16 vCPUs (Intel Xeon).", "Together these used 46 vCPU-minutes."]}}